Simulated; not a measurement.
{"property": "adsorption energy", "adsorbate": "HCHO", "adsorbate_name": "formaldehyde", "adsorbate_formula": "CH2O", "surface": "a free monolayer of MoS₂", "definition": "The energy of the slab with one adsorbate, less those of the relaxed clean slab and the free adsorbate, so that a negative one means binding. It has no zero-point, thermal or spin–orbit term.", "method": "Plane-wave PAW DFT, with a dipole correction and Gaussian smearing of 0.01 eV, extrapolated to none. r²SCAN+rVV10 relaxed the slabs at a cutoff of 570 eV with a shifted 2×2 mesh. rev-vdW-DF2, RPBE-D3, HSE06-D3 and ωB97M-V are self-consistent single points on those structures, at 510 eV (570 for ωB97M-V). D3 is the dftd3 library's, with zero damping for RPBE and Becke–Johnson damping for HSE06. The free adsorbate is in a box, at Γ. The DFT code's cutoffs are the middle of a smooth edge, and its single points have its search for lower electronic states. The slab's runs have no spin, and that with the adsorbate was tested for a magnetic state.", "slab": "The sheet has the bulk crystal's lattice, and one atom is held so that it can't drift. Its cell has 32 S and 16 Mo, and one adsorbate on one side, which is 0.72 per nm².", "search": "The learned potential PET-MAD with D3 proposed poses from 80 starts and 48 further moves. DFT took a few steps in 10 trials, and went on to relax 4. The search was for the whole molecule, and didn't look for its reactions, whose products may lie much lower. Starts were put in contact, so a barrier may lie between the gas and a structure here.", "known_errors": "Against 9 measured energies of hydrocarbons, N₂ and CO on graphite or graphene, r²SCAN+rVV10 passed our check. It missed them by 0.01 eV on average (3% of their mean), and changes between like cases by 0.02 eV (7%). The other methods' errors in the energies were 6% in rev-vdW-DF2 and 6% in RPBE-D3. No other layered crystal was checked, so this case counts as unchecked. In 76 adsorptions of molecules on silicon and, less often, its oxide and nitride, mostly weak ones, the mean differences from our values corrected to CCSD(T) were 8% (0.05 eV) for r²SCAN+rVV10, 10% for rev-vdW-DF2, 12% for ωB97M-V, 15% for RPBE-D3 and 17% for HSE06-D3. In 70 random cases, two searches that were at least as thorough as this one differed by over 0.05 eV in five (by up to 1.2 eV, or about 50%), and in a sixth only one of them found a minimum with the molecule whole. So a lower structure is missed in a few per cent or more. In 25 cases, 1.3 to 2 times the area moved the energy by 0.02 eV on average (1%), and 0.19 at most. In 27 cases on nine crystalline faces, a slab half as thick again moved it by 0.01 eV on average (1%) and 0.08 at most, but on rutile TiO₂(110) the thickness moved it by up to 0.3 eV (12%).", "adsorption_energy_eV": {"r²SCAN+rVV10": -0.19, "rev-vdW-DF2": -0.17, "RPBE-D3": -0.19, "HSE06-D3": -0.23, "ωB97M-V": -0.2}, "agreement": "The 5 functionals agree on the sign. They span 0.06 eV, or 32% of r²SCAN+rVV10's value.", "in_r²SCAN+rVV10": {"geometry": {"about": "A bond here is a distance within 0.4 Å of the sum of two covalent radii, or 0.3 Å with H.", "binding": "No atom of it is within bonding distance of the surface, and it has no ordinary hydrogen bond.", "pair_that_comes_nearest_to_a_bond_ang": {"adsorbate C to surface S": 3.23}, "height_of_its_lowest_O_over_the_outermost_S_ang": 2.9, "its_most_changed_bonds_free_and_adsorbed_ang": {"C–O": [[1.198, 1.2]], "C–H": [[1.109, 1.111], [1.109, 1.109]]}, "largest_move_in_the_slab_but_for_H_ang": {"S": 0.01}, "shortest_distance_to_its_periodic_images_ang": 10.91}, "parts_of_the_energy_eV": {"straining_the_slab": 0.0, "straining_the_adsorbate": 0.0, "joining_the_two_in_those_shapes": -0.19}, "rVV10's_term_within_the_whole_eV": -0.12, "bader_charges_e": {"net_on_the_adsorbate's_atoms": -0.02}, "dipole_of_the_free_adsorbate_debye": 2.3, "shift_of_the_vacuum_level_on_adsorption_eV": -0.04, "vibrations": {"about": "Harmonic and unscaled. The slab is fixed. Modes against the surface are rough, and those under 100 cm⁻¹ aren't listed.", "free_per_cm": [2906, 2856, 1813, 1530, 1265, 1194], "adsorbed_per_cm": [2903, 2847, 1797, 1521, 1256, 1183, 218, 118], "change_of_zero_point_energy_on_adsorption_eV": 0.03}, "structure": {"about": "In Å, from the slab's nearest atom, with z along the outward normal.", "cell_ang": [[12.693, 0.0, 0.0], [-6.346, 10.992, 0.0], [0.0, 0.0, 20.0]], "adsorbate": ["C -0.78 -1.75 2.95", "O 0.42 -1.73 2.90", "H -1.34 -2.60 3.39", "H -1.40 -0.91 2.57"], "nearest_atoms_of_the_slab": ["S 0.00 0.00 0.00", "S -1.59 -2.75 0.00", "S -3.17 0.00 0.00", "S 1.59 -2.75 0.00", "S 3.17 0.00 0.00", "Mo 0.00 -1.83 -1.55", "S -1.59 2.74 0.00", "Mo -1.59 0.91 -1.56", "Mo -3.17 -1.83 -1.55", "S -4.76 -2.75 0.00"]}}, "orbital_levels_from_the_vacuum_eV": {"about": "A thin slab's edges differ from a thick crystal's, and may be those of either face. An empty level within 1.2 eV of the vacuum is left out.", "r²SCAN+rVV10": {"clean_slab_over_the_whole_zone": {"highest_filled": -6.16, "lowest_empty": -4.4}, "free_adsorbate": {"highest_filled": -6.51, "lowest_empty": -2.29}, "clean_slab_on_the_mesh": {"highest_filled": -6.19, "lowest_empty": -4.34}, "with_the_adsorbate_on_the_mesh": {"highest_filled": -6.14, "lowest_empty": -4.3, "shares_of_those_on_the_adsorbate": [0.01, 0.0]}}, "HSE06": {"clean_slab_over_the_whole_zone": {"highest_filled": -6.38, "lowest_empty": -4.23}, "free_adsorbate": {"highest_filled": -7.45, "lowest_empty": -1.79}, "clean_slab_on_the_mesh": {"highest_filled": -6.44, "lowest_empty": -4.16}, "with_the_adsorbate_on_the_mesh": {"highest_filled": -6.4, "lowest_empty": -4.12, "shares_of_those_on_the_adsorbate": [0.0, 0.0]}}}, "runs_below": "They are those on the slab with its adsorbate, and any that ran out of memory. The references' had like inputs, and are left out with their warnings. The first steps were stopped after six on purpose, which the DFT code can call a failure.", "run_times": ["search for poses with the learned potential PET-MAD-S 1.6.0 and D3 (52 atoms): 470 s on 16 vCPUs (AMD EPYC).", "r²SCAN+rVV10 first steps from several poses in the DFT code, 3 runs (52 atoms): 312 to 568 s each on 8 vCPUs (AMD EPYC, Intel Xeon).", "r²SCAN+rVV10 relaxation, 3 runs (52 atoms): 32 to 253 s each on 8 vCPUs (AMD EPYC).", "r²SCAN+rVV10 forces at displaced structures, for vibrations, in the DFT code (52 atoms): 764 s on 8 vCPUs (AMD EPYC).", "r²SCAN+rVV10 single point, 2 runs (52 atoms): 420 to 1,371 s each on 8 vCPUs (Intel Xeon).", "rev-vdW-DF2 and RPBE single points (52 atoms): 64 s on 8 vCPUs (Intel Xeon).", "HSE06 single point (52 atoms): 801 s on 8 vCPUs (Intel Xeon).", "run in the DFT code that needed more memory: 1,644 s on 8 vCPUs (AMD EPYC).", "ωB97M-V single point (52 atoms): 1,677 s on 16 vCPUs (Intel Xeon)."]}